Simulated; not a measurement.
{"property": "formation energy and charge levels of a defect in a 2D semiconductor or insulator", "host": "monolayer ZrSe₂ (1T)", "formula": "ZrSe2", "defect": "an interstitial of C inside the layer", "symbol": "C_i", "series": ["Interstitials in monolayer ZrSe₂, with what is put in changing", "Monolayers with C as an interstitial, with the host changing"], "method": "Plane-wave PAW DFT in our DFT code, on a free-standing monolayer that repeats only in its plane, with no symmetry and no vibrations. r²SCAN+rVV10 made 98 rough relaxations in a cell of 36 sites at one k-point, from different sites, remade bonds, random moves and net spins, and from the lowest neutral shapes among 120 relaxations in a learned potential. The search had no starts from the learned potential PET-MAD. In 3,051 other cases its starts gave a neutral form over 0.1 eV (4% of a typical gap) below the other first starts' in 1.0%, and such a form of another defect in 2.4%. That test covered only neutral states. r²SCAN+rVV10 relaxed the lowest few at each charge in the main cell of 108 sites at Γ, and HSE06, which has no dispersion here, relaxed the lowest few of those, and each charge's shape at the next. r²SCAN+rVV10 also tried HSE06's lowest. rev-vdW-DF2 relaxed only r²SCAN+rVV10's lowest, or failing that HSE06's. Each of these three functionals has its own lattice, which is held. Forces were brought under 0.025 eV/Å. The charges from −2 to +2 were tried. The screened hybrid is a single point on HSE06's structure. It is r²SCAN with a share of exact exchange that follows the sheet's calculated screening, from 7% at short range to 100% at long range. Spin–orbit coupling is only in the values that name it, which are single points with any moment along the normal. Each listed charge's lowest state in the main cell was tested by our DFT code's search for lower electronic states. A charged cell is corrected to a lone defect by our own form of the dielectric-slab correction (after Komsa and others, Phys. Rev. X 4, 031044), with r²SCAN+rVV10's static polarisabilities and the far atoms' potentials.", "lab_check_and_known_error": "This kind missed its lab check for levels, sites and ionisation energies, and passed it for the type of doping. The levels were measured by tunnelling in Mo and W dichalcogenides on substrates, while these sheets are free, and are themselves uncertain by 0.1 to 0.35 eV. With spin–orbit shifts added, HSE06's one-electron levels missed 21 measured depths by 0.30 eV on average (14% of the gap, against a mark of 10%), mostly by being shallower, and ordered 87% of clearly different pairs rightly. Its charge transition levels missed 12 by 0.29 eV (15%), the screened hybrid's by 0.27 (14%), and both ordered only 55% rightly. HSE06 had the measured type of doping in 24 of 26 cases, and the site, shape or spin in 10 of 14, some of them measured on thicker crystals, and two hosts' ionisation energies missed by 3% on average. Before doubtful measurements were set aside those were 25 of 29, 10 of 15 and, for three hosts, 6%. No formation energy was checked against a measurement. In r²SCAN+rVV10, and mostly in Mo and W dichalcogenides, a cell about twice as large moved formation energies and levels by 0.02 eV on average (under 1% of the mean energy or gap), though a shallow carrier's can move by 0.2. In that functional VASP repeated 49 formation energies to 0.02 eV on average (0.7% of their mean size), and 99 levels to under 0.01 eV (0.3% of the gap). In 59 cases from across this kind, a search with three times the starts found an HSE06 state that was over 0.1 eV lower (4% of a typical gap) at 10 of 195 charges, by up to 0.85 eV, though at none in a Mo or W dichalcogenide.", "definitions": "A defect counts as named while its guests stay near their sites and no other atom leaves its own by most of a bond. Other defects of the same atoms, such as swaps, weren't searched in full. Charge transition levels are thermodynamic, between the lowest shapes and spins found at each charge, and include the weakly screened energy of charging a sheet in vacuum. Of the band gaps, only the screened hybrid's and G₀W₀'s have that energy too, so a level just beyond another method's edge (a negative depth) can be inside a free sheet's gap. The screened hybrid's depths can be a few tenths of an eV too large, as its gap is mostly wider than G₀W₀'s and lacks spin–orbit coupling. A substrate or a dielectric would narrow the gap, and make donors and acceptors shallower. A carrier spreads over the cell if its mean weight on the outer half of the atoms is over 60% of that on all. A charge that is only such a carrier isn't counted, and a method that doesn't hold a charge has no value for its levels. A defect that is positive at mid-gap acts as a donor, and one that is negative as an acceptor, while a neutral one may still be a deep trap. There two charges are given where a level lies within 0.1 eV, and a neutral defect's spread carrier counts as given up. The screening length is 2π times the in-plane polarisability. One-electron levels are Kohn–Sham eigenvalues above that method's valence band, aligned by the far atoms with no charge correction. They're among the ten bands on either side of the last filled one, less those that spread over the cell. Without spin or spin–orbit coupling each holds two electrons. HSE06's solid reservoirs have r²SCAN+rVV10's cells, which are scaled to its own minimum unless they hold layers, chains or molecules. In a limit that is rich in one of the host's elements, the monolayer sets the other's, and no further compound is considered. A method in which the monolayer is unstable against its elements has no such limits. Heights count from the bent sheet, and nearest atoms are in Å from the defect's middle, with z along the normal. Moments are Hirshfeld's. A small v is a vacancy.", "notes": ["At the charge -1 the atoms ended as another defect than HSE06's, or didn't settle, in rev-vdW-DF2, so those values are left out.", "At the charge -2 the atoms ended as another defect than HSE06's, or didn't settle, in rev-vdW-DF2, so those values are left out.", "In HSE06 the charge +2 is stable over less than 0.15 eV, which is within the method's error."], "host_values": {"lattice_constants_Å": {"HSE06": [3.792], "r²SCAN+rVV10": [3.793], "rev-vdW-DF2": [3.777]}, "bonds_in_HSE06_Å": {"Zr–Se": [2.69]}, "band_gap_eV": {"HSE06": 1.21, "screened hybrid": 1.82, "r²SCAN+rVV10": 0.84, "rev-vdW-DF2": 0.46, "r²SCAN+rVV10 with spin–orbit coupling": 0.69, "G₀W₀ from r²SCAN, on HSE06's structure": 1.74}, "valence_band_from_the_vacuum_eV": {"HSE06": -6.18, "screened hybrid": -6.5, "r²SCAN+rVV10": -5.99, "rev-vdW-DF2": -5.76, "r²SCAN+rVV10 with spin–orbit coupling": -5.83}, "static_screening_length_in_r²SCAN+rVV10_Å": 169.1, "carriers_trapped_by_the_perfect_sheet": {"about": "In the same cells and methods, the sheet with no defect was searched for a pair of holes or of electrons that traps itself, from joined atoms and broken bonds, and in HSE06 for a single carrier, from a few distortions. A positive depth means that they are lower trapped than in the band, and a negative one that the state is metastable. No barrier to trapping was calculated, and none of this was checked against a measurement.", "states": [{"carriers": "two holes", "structure_in_HSE06": "Of the host's atoms, these have drawn together: Se–Se from 3.79 to 2.39 Å. Of the host's atoms, these have drawn apart: Se–Zr from 2.69 to 3.69 Å (×2). The sheet bends by 0.3 Å across the cell.", "transition": "(+2/0)", "above_the_valence_band_eV": {"HSE06": -0.48, "screened hybrid": -0.25, "r²SCAN+rVV10": -0.73}}]}, "formation_energy_eV_per_formula_unit": {"HSE06": -4.71, "r²SCAN+rVV10": -4.49, "rev-vdW-DF2": -3.9}}, "formation_energy_when_neutral_eV": {"from graphite": {"HSE06": 3.47, "r²SCAN+rVV10": 3.48, "rev-vdW-DF2": 3.17}}, "energy_released_as_the_free_neutral_atom_joins_the_sheet_eV": {"HSE06": 4.21, "r²SCAN+rVV10": 4.23, "rev-vdW-DF2": 4.64}, "charge_with_the_Fermi_level_at_mid_gap": {"HSE06": "0", "screened hybrid": "0", "r²SCAN+rVV10": "0"}, "charges_stable_within_the_gap": {"HSE06": [2, 0, -2], "screened hybrid": [2, 0, -2]}, "charge_transition_levels": [{"transition": "(+2/+1)", "caution": "Some of these results are doubtful; see the notes after them.", "from_the_vacuum_eV": {"HSE06": -5.83, "screened hybrid": -5.93, "r²SCAN+rVV10": -5.95, "rev-vdW-DF2": -6.02, "r²SCAN+rVV10 with spin–orbit coupling": -5.96}, "above_the_valence_band_eV": {"HSE06": 0.35, "screened hybrid": 0.57, "r²SCAN+rVV10": 0.04, "rev-vdW-DF2": -0.25, "r²SCAN+rVV10 with spin–orbit coupling": -0.12}, "below_the_conduction_band_eV": {"HSE06": 0.85, "screened hybrid": 1.25, "r²SCAN+rVV10": 0.8, "rev-vdW-DF2": 0.71, "r²SCAN+rVV10 with spin–orbit coupling": 0.81}, "notes_on_the_results": {"caution": ["At the charge +1 the carrier is lower when spread over the cell in HSE06 and r²SCAN+rVV10, where a higher state that holds it is counted. In HSE06 the charge +1 is never the lowest (negative U)."]}}, {"transition": "(+1/0)", "caution": "Some of these results are doubtful; see the notes after them.", "from_the_vacuum_eV": {"HSE06": -6.35, "screened hybrid": -6.35, "r²SCAN+rVV10": -6.31, "rev-vdW-DF2": -6.2, "r²SCAN+rVV10 with spin–orbit coupling": -6.29}, "above_the_valence_band_eV": {"HSE06": -0.17, "screened hybrid": 0.15, "r²SCAN+rVV10": -0.32, "rev-vdW-DF2": -0.44, "r²SCAN+rVV10 with spin–orbit coupling": -0.46}, "below_the_conduction_band_eV": {"HSE06": 1.38, "screened hybrid": 1.67, "r²SCAN+rVV10": 1.16, "rev-vdW-DF2": 0.89, "r²SCAN+rVV10 with spin–orbit coupling": 1.15}, "notes_on_the_results": {"caution": ["At the charge +1 the carrier is lower when spread over the cell in HSE06 and r²SCAN+rVV10, where a higher state that holds it is counted. In HSE06 the charge +1 is never the lowest (negative U)."]}}, {"transition": "(0/-1)", "caution": "Some of these results are doubtful; see the notes after them.", "from_the_vacuum_eV": {"HSE06": -4.68, "screened hybrid": -4.84}, "above_the_valence_band_eV": {"HSE06": 1.5, "screened hybrid": 1.65}, "below_the_conduction_band_eV": {"HSE06": -0.29, "screened hybrid": 0.17}, "notes_on_the_results": {"caution": ["A carrier spreads over the cell at one of the two charges, so this value depends on the cell's size. At the charge -1 the carrier is lower when spread over the cell in HSE06, where a higher state that holds it is counted. At the charge -1 the same atoms were 0.8 eV lower as another defect, in r²SCAN+rVV10's rough search, which isn't counted. In HSE06 the charge -1 is never the lowest (negative U)."]}}, {"transition": "(-1/-2)", "caution": "Some of these results are doubtful; see the notes after them.", "from_the_vacuum_eV": {"HSE06": -5.74, "screened hybrid": -5.75}, "above_the_valence_band_eV": {"HSE06": 0.44, "screened hybrid": 0.75}, "below_the_conduction_band_eV": {"HSE06": 0.77, "screened hybrid": 1.07}, "notes_on_the_results": {"caution": ["A carrier spreads over the cell, so this is a shallow, band-like level whose depth is mostly set by the cell's size, above all in the screened hybrid. At the charge -1 the carrier is lower when spread over the cell in HSE06, where a higher state that holds it is counted. At the charge -1 the same atoms were 0.8 eV lower as another defect, in r²SCAN+rVV10's rough search, which isn't counted. At the charge -2 the same atoms were 1.5 eV lower as another defect, in r²SCAN+rVV10's rough search, though against the neutral state the counted one then gained most of that in the main cell. In HSE06 the charge -1 is never the lowest (negative U)."]}}, {"transition": "(+2/0)", "from_the_vacuum_eV": {"HSE06": -6.09, "screened hybrid": -6.14, "r²SCAN+rVV10": -6.13, "rev-vdW-DF2": -6.11, "r²SCAN+rVV10 with spin–orbit coupling": -6.13}, "above_the_valence_band_eV": {"HSE06": 0.09, "screened hybrid": 0.36, "r²SCAN+rVV10": -0.14, "rev-vdW-DF2": -0.35, "r²SCAN+rVV10 with spin–orbit coupling": -0.29}, "below_the_conduction_band_eV": {"HSE06": 1.12, "screened hybrid": 1.46, "r²SCAN+rVV10": 0.98, "rev-vdW-DF2": 0.8, "r²SCAN+rVV10 with spin–orbit coupling": 0.98}}, {"transition": "(0/-2)", "caution": "Some of these results are doubtful; see the notes after them.", "from_the_vacuum_eV": {"HSE06": -5.21, "screened hybrid": -5.3, "r²SCAN+rVV10": -5.27, "r²SCAN+rVV10 with spin–orbit coupling": -5.27}, "above_the_valence_band_eV": {"HSE06": 0.97, "screened hybrid": 1.2, "r²SCAN+rVV10": 0.72, "r²SCAN+rVV10 with spin–orbit coupling": 0.57}, "below_the_conduction_band_eV": {"HSE06": 0.24, "screened hybrid": 0.62, "r²SCAN+rVV10": 0.12, "r²SCAN+rVV10 with spin–orbit coupling": 0.12}, "notes_on_the_results": {"caution": ["At the charge -2 the same atoms were 1.5 eV lower as another defect, in r²SCAN+rVV10's rough search, though against the neutral state the counted one then gained most of that in the main cell."]}}], "agreement_of_the_methods": "HSE06, r²SCAN+rVV10 and rev-vdW-DF2 agree on the sign of the formation energy from the elements, and span 0.31 eV, or 9% of the largest. HSE06, screened hybrid and r²SCAN+rVV10 agree on its charge at mid-gap. From the vacuum, the 4 functionals' (+2/+1) levels span 0.19 eV, or 16% of HSE06's gap. From the vacuum, the 4 functionals' (+1/0) levels span 0.15 eV, or 12% of HSE06's gap. From the vacuum, the 2 functionals' (0/-1) levels span 0.16 eV, or 13% of HSE06's gap. From the vacuum, the 2 functionals' (-1/-2) levels span 0.01 eV, or 1% of HSE06's gap. From the vacuum, the 4 functionals' (+2/0) levels span 0.05 eV, or 4% of HSE06's gap. From the vacuum, the 3 functionals' (0/-2) levels span 0.09 eV, or 7% of HSE06's gap.", "states": [{"charge": 2, "method": "HSE06", "net_spin_μB": 0, "structure": "One C lies 1.15 Å from the sheet's middle plane, in line with a site of Zr along the normal, with 3 Se at 1.95 (×2) and 2.00 Å and 1 Zr at 2.12 Å. Of the host's atoms, these have drawn apart: Se–Zr from 2.69 to 3.37 Å (×2). The sheet bends by 0.4 Å across the cell.", "Bader_charges_e": ["C -0.82"], "one_electron_levels_in_the_gap_eV": {"HSE06": [], "r²SCAN+rVV10 with spin–orbit coupling": []}, "charge_correction_eV": 1.65, "nearest_atoms": ["C 0.00 0.00 0.76", "Se -0.14 1.86 1.32", "Se 1.55 -1.05 1.32", "Se -1.72 -1.00 0.99", "Zr -0.40 -0.23 -1.30", "Se 1.81 1.05 -1.93", "Zr 3.69 -0.06 -0.29", "Zr 1.80 3.22 -0.29", "Se -0.11 -2.65 -2.16", "Se -2.35 1.23 -2.16", "Zr 1.75 -3.47 -0.30", "Zr -2.13 3.25 -0.30"], "next_states_found": [{"higher_by_eV": {"HSE06": 0.06}, "net_spin_μB": 0, "structure": "One C lies 0.59 Å from the sheet's middle plane, in a hollow, with 3 Se at 1.94 (×2) and 2.08 Å and 1 Zr at 2.14 Å. Of the host's atoms, these have drawn apart: Se–Zr from 2.69 to 3.39 Å (×2). The sheet bends by 0.4 Å across the cell."}, {"higher_by_eV": {"HSE06": 0.48}, "net_spin_μB": 0, "structure": "One C lies 1.34 Å from the sheet's middle plane, bridging two atoms, with 2 Se at 1.82 and 1.85 Å and 2 Zr at 2.22 and 2.54 Å. Of the host's atoms, these have drawn apart: Se–Zr from 2.69 to 3.37 Å and Se–Zr from 2.69 to 3.80 Å. The sheet bends by 0.2 Å across the cell."}]}, {"charge": 1, "method": "HSE06", "net_spin_μB": 1, "structure": "One C lies 1.18 Å from the sheet's middle plane, bridging two atoms, with 2 Se at 1.86 and 1.90 Å and 2 Zr at 2.24 and 2.27 Å. Of the host's atoms, these have drawn apart: Se–Zr from 2.69 to 3.50 Å and Se–Zr from 2.69 to 3.67 Å. The sheet bends by 0.2 Å across the cell.", "largest_moments_μB": ["Se 0.26", "C 0.23", "Zr 0.10", "Se 0.08", "Zr 0.06"], "Bader_charges_e": ["C -1.07"], "one_electron_levels_in_the_gap_eV": {"HSE06": ["0.86: down, empty, 51% on Se, 32% on Zr, 17% on C"], "r²SCAN+rVV10 with spin–orbit coupling": ["0.33: empty"]}, "charge_correction_eV": 0.42, "nearest_atoms": ["C 0.00 0.00 -1.09", "Se -0.43 1.56 -2.02", "Se 1.09 -1.46 -1.62", "Zr -1.98 0.23 -0.08", "Zr 1.57 0.25 0.54", "Se -2.30 -2.07 -1.49", "Se -0.45 -0.94 1.86", "Zr -0.45 -3.08 0.18", "Se 3.36 1.26 -1.26", "Zr -0.38 3.70 0.04", "Se 1.45 2.56 1.70", "Se -2.19 2.42 1.49"], "next_states_found": [{"higher_by_eV": {"HSE06": 0.43}, "net_spin_μB": 1, "structure": "One C lies 1.15 Å from the sheet's middle plane, in line with a site of Zr along the normal, with 3 Se at 1.95 (×2) and 2.01 Å and 1 Zr at 2.12 Å. Of the host's atoms, these have drawn apart: Se–Zr from 2.69 to 3.36 Å and Se–Zr from 2.69 to 3.37 Å. The sheet bends by 0.4 Å across the cell."}]}, {"charge": 0, "method": "HSE06", "net_spin_μB": 0, "structure": "One C lies 0.26 Å from the sheet's middle plane, with 2 Se at 1.98 Å and 3 Zr at 2.22 (×2) and 2.27 Å. The sheet bends by 0.1 Å across the cell.", "Bader_charges_e": ["C -1.23"], "one_electron_levels_in_the_gap_eV": {"HSE06": [], "r²SCAN+rVV10 with spin–orbit coupling": []}, "nearest_atoms": ["C 0.00 0.00 -0.28", "Se 0.00 1.62 -1.40", "Se 0.00 -0.27 1.68", "Zr 2.13 0.54 -0.02", "Zr -2.14 0.54 -0.03", "Zr 0.00 -2.27 -0.27", "Se 2.17 -1.58 -1.73", "Se -2.17 -1.58 -1.73", "Se -1.97 2.75 1.59", "Se 1.97 2.75 1.60", "Zr 0.00 3.99 0.26"], "next_states_found": [{"higher_by_eV": {"HSE06": 0.38}, "net_spin_μB": 0, "structure": "One C lies 1.19 Å from the sheet's middle plane, in a hollow, with 2 Se at 1.91 and 1.95 Å and 2 Zr at 2.15 and 2.17 Å. Of the host's atoms, these have drawn apart: Se–Zr from 2.69 to 3.56 Å."}, {"higher_by_eV": {"HSE06": 1.29}, "net_spin_μB": 2, "structure": "One C lies 0.15 Å from the sheet's middle plane, in line with a site of Se along the normal, with 1 Se at 1.93 Å and 3 Zr at 2.08 Å."}]}, {"charge": -1, "method": "HSE06", "net_spin_μB": 1, "structure": "One C lies 0.15 Å from the sheet's middle plane, in line with a site of Se along the normal, with 1 Se at 1.94 Å and 3 Zr at 2.08 Å.", "Bader_charges_e": ["C -1.39"], "holes_spread_over_the_cell": 1, "one_electron_levels_in_the_gap_eV": {"HSE06": []}, "charge_correction_eV": 0.44, "nearest_atoms": ["C 0.00 0.00 0.17", "Se 0.00 0.02 2.11", "Zr 0.00 -2.07 0.06", "Zr 1.79 1.04 0.05", "Zr -1.79 1.04 0.06", "Se -2.03 -1.16 -1.65", "Se 2.02 -1.16 -1.65", "Se 0.00 2.34 -1.65", "Se -1.93 -3.30 1.56", "Se 1.94 -3.30 1.55", "Se 3.83 -0.01 1.54", "Se -3.83 -0.01 1.55", "Se 1.90 3.34 1.55", "Se -1.89 3.34 1.55"]}, {"charge": -2, "method": "HSE06", "net_spin_μB": 0, "structure": "One C lies 0.17 Å from the sheet's middle plane, in line with a site of Se along the normal, with 1 Se at 1.93 Å and 3 Zr at 2.07 Å.", "Bader_charges_e": ["C -1.39"], "one_electron_levels_in_the_gap_eV": {"HSE06": [], "r²SCAN+rVV10 with spin–orbit coupling": []}, "charge_correction_eV": 1.66, "nearest_atoms": ["C 0.00 0.00 0.21", "Se -0.01 0.00 2.15", "Zr 1.79 1.04 0.08", "Zr 0.00 -2.07 0.08", "Zr -1.79 1.03 0.08", "Se 2.01 -1.16 -1.63", "Se 0.00 2.33 -1.63", "Se -2.02 -1.16 -1.63", "Se 3.83 -0.02 1.57", "Se 1.94 -3.31 1.57", "Se 1.89 3.34 1.57", "Se -1.94 -3.31 1.57", "Se -1.90 3.33 1.57", "Se -3.84 -0.02 1.57"], "next_states_found": [{"higher_by_eV": {"HSE06": 0.79}, "net_spin_μB": 0, "structure": "One C lies 0.56 Å from the sheet's middle plane, in a hollow, with 1 Se at 1.99 Å and 3 Zr at 2.03 (×2) and 2.38 Å. Of the host's atoms, these have drawn together: Zr–Zr from 3.79 to 3.42 Å (×2). The sheet bends by 0.2 Å across the cell."}]}], "lowest_neutral_shapes_of_the_search": [{"method": "r²SCAN+rVV10, roughly, in the small cell", "above_the_lowest_eV": 0.0, "net_spin_μB": 0, "structure": "One C lies 0.24 Å from the sheet's middle plane, in a hollow, with 2 Se at 1.98 and 2.00 Å and 3 Zr at 2.21, 2.23 and 2.28 Å."}, {"method": "r²SCAN+rVV10, roughly, in the small cell", "above_the_lowest_eV": 0.16, "net_spin_μB": 0, "structure": "One Se lies 0.79 Å outwards and 0.81 Å sideways from a site of Se, with 1 C at 1.79 Å and 2 Zr at 2.75 and 3.08 Å. From it, that site's other neighbours are 1 Zr at 3.87 Å. One C lies 0.68 Å inwards and 0.22 Å sideways from a site of Se, with 1 Se at 1.79 Å and 3 Zr at 2.19, 2.30 and 2.36 Å."}, {"method": "r²SCAN+rVV10, roughly, in the small cell", "above_the_lowest_eV": 0.53, "net_spin_μB": 0, "structure": "One C lies 1.02 Å from the sheet's middle plane, in a hollow, with 2 Se at 1.93 and 1.98 Å and 2 Zr at 2.16 and 2.21 Å. Of the host's atoms, these have drawn apart: Se–Zr from 2.69 to 3.30 Å and Se–Zr from 2.69 to 3.54 Å."}, {"method": "r²SCAN+rVV10, roughly, in the small cell", "above_the_lowest_eV": 1.76, "net_spin_μB": 0, "structure": "One C lies 1.38 Å from the sheet's middle plane, in line with a site of Zr along the normal, with 3 Se at 1.99, 2.05 and 2.09 Å and 1 Zr at 2.14 Å. Of the host's atoms, these have drawn apart: Se–Zr from 2.69 to 3.50 Å. The sheet bends by 0.2 Å across the cell."}], "run_times": ["r²SCAN+rVV10 single point in our DFT code (36 atoms): 15 s on 4 vCPUs (AMD EPYC).", "r²SCAN+rVV10 rough relaxations of the search, up to eight in turn, in our DFT code, 17 runs (37 atoms): 178 to 1,246 s each on 4 vCPUs (AMD EPYC, AMD EPYC 9755).", "relaxations with a learned potential, and not DFT (37 atoms): 9 s on one shared H100.", "r²SCAN+rVV10 single point in our DFT code, 6 runs (108 to 109 atoms): 42 to 177 s each on 16 vCPUs (AMD EPYC, AMD EPYC 9755, Intel Xeon 6975P-C).", "r²SCAN+rVV10 relaxation in our DFT code, 10 runs (109 atoms): 246 to 613 s each on 16 vCPUs (AMD EPYC 9755, Intel Xeon 6975P-C).", "HSE06 single point in our DFT code (108 atoms): 16 s on one H200.", "HSE06 relaxation in our DFT code, 15 runs (109 atoms): 14 to 28 s each on one H100.", "HSE06 search for a lower electronic state in our DFT code, 6 runs (109 atoms): 39 to 93 s each on one H100.", "r²SCAN+rVV10 search for a lower electronic state in our DFT code, 5 runs (109 atoms): 443 to 652 s each on 16 vCPUs (AMD EPYC 9755, Intel Xeon 6975P-C, Intel Xeon Platinum 8375C).", "screened hybrid single point in our DFT code (108 atoms): 32 s on one H200.", "screened hybrid single point with a search for a lower electronic state in our DFT code, 5 runs (109 atoms): 51 to 203 s each on one H100.", "rev-vdW-DF2 single point in our DFT code (108 atoms): 57 s on 16 vCPUs (AMD EPYC).", "rev-vdW-DF2 relaxation with a search for a lower electronic state in our DFT code, 5 runs (109 atoms): 138 to 1,132 s each on 16 vCPUs (Intel Xeon 6975P-C, Intel Xeon Platinum 8375C, Intel Xeon Platinum 8488C).", "r²SCAN+rVV10 spin–orbit single point in our DFT code (108 atoms): 15 s on one H200.", "r²SCAN+rVV10 spin–orbit single point with a search for a lower electronic state in our DFT code, 4 runs (109 atoms): 23 to 43 s each on one H100."]}